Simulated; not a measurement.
{"formula": "Ag3Mg4F12", "space_group": "Im-3", "property": "relaxed structure and formation energy", "method": {"name": "r²SCAN", "program": "dft", "known_error": "On oxides and halides in our tests, it missed measured formation enthalpies by 0.07 eV per atom and volumes by 1% on average. Its competing phases and elements may have used any of our builds. Put on one zero, their energies agreed within 0.13 meV per atom in nine of ten, but about one magnetic run in fifty ended in another state."}, "notes": ["A learned potential took the relaxation's first steps, and DFT finished it. No distortion of lower symmetry was looked for, except any that an order of spins or orbitals brings, so the crystal may be unstable against one.", "The hull is built from a list of measured and predicted phases of these elements, in the same method. Most of those were relaxed by a learned potential and then loosely by DFT, which in a few left the potential's cell as it was.", "In our tests the cohesive energies of 22 transition metals missed by 0.4 eV per atom on average, and a compound carries its elements' errors in proportion.", "The formation energy is relative to fcc Ag, hcp Mg and F₂ molecules.", "Our list of phases has no other structure of this formula, so none was compared.", "Without a U, r²SCAN can turn an insulating oxide or halide with moments into a metal.", "r²SCAN can give a metal moments that are too large, or that the real one lacks, and can choose the wrong order."], "caution": "Some of these results are doubtful; see the notes after them.", "structure": {"cell": {"a": 7.762}, "sites": [["Ag", "6b", 0, 0.5, 0.5], ["Mg", "8c", 0.25, 0.25, 0.25], ["F", "24g", 0, 0.2131, 0.2924]], "relaxed_in": "r²SCAN", "before_relaxation": {"source": "a calculated one from the Alexandria database", "space_group": "Im-3", "cell": {"a": 7.893}, "sites": [["Ag", "6b", 0, 0.5, 0.5], ["Mg", "8c", 0.25, 0.25, 0.25], ["F", "24g", 0, 0.2119, 0.2923]]}}, "values": {"formation_energy_eV_per_atom": -2.86, "energy_above_hull_meV_per_atom": 22, "cohesive_energy_eV_per_atom": 4.23, "band_gap_eV": 0.0, "states_at_fermi_level_per_eV_per_atom": 0.8, "unenhanced_sommerfeld_coefficient_mJ_per_K2_per_mol_of_atoms": 1.89, "density_g_per_cm3": 4.61, "volume_Å3_per_atom": 12.31, "magnetic_order": "ferromagnetic", "kind_of_order_is_decided_in_this_method": false, "net_moment_μB_per_formula_unit": 1.0, "dimensions_of_bonding": 3, "is_polar": false, "nearest_neighbours_Å": {"Mg–F": 1.99, "Ag–F": 2.31}, "neighbours": {"Ag": "8 F (4 at 2.31 and 4 at 2.75 Å) [distorted AgF₈ cube; 4 more F at 3.18 Å]", "Mg": "6 F at 1.99 Å [MgF₆ octahedron]", "F": "2 Mg at 1.99 Å (155° apart) and 2 Ag at 2.31 and 2.75 Å"}, "shortest_distances_of_other_pairs_Å": {"Ag–Mg": 3.36, "Ag–Ag": 3.88, "Mg–Mg": 3.88}, "lowest_mixture_of_other_formulas": [{"formula": "AgMgF3", "space_group": "R-3c", "share_of_atoms": 0.526, "formation_energy_eV_per_atom": -2.775, "structure_is_from": "the Materials Project"}, {"formula": "MgF2", "space_group": "P4_2/mnm", "share_of_atoms": 0.316, "formation_energy_eV_per_atom": -3.835, "structure_is_from": "the Materials Project"}, {"formula": "AgF2", "space_group": "Pbca", "share_of_atoms": 0.158, "formation_energy_eV_per_atom": -1.328, "structure_is_from": "the Materials Project"}], "energy_above_that_mixture_meV_per_atom": 22}, "notes_on_the_results": {"notes": ["The states at the Fermi level are averaged over about 0.1 eV. Its bands overlap so little that this average may be what gives it most of them, so they and the Sommerfeld coefficient are only rough.", "Through its 8 F, Ag shares edges with 4 Ag and 8 Mg. Through its 6 F, Mg shares edges with 6 Ag, and corners with 6 Mg (Mg–F–Mg 155°).", "The relaxed crystal is itself among the listed phases, one from Alexandria.", "The magnetic order is undecided, since the lowest states are too close to rank with confidence.", "Any gap is under 0.05 eV, as the valence and conduction bands touch or nearly do."]}, "run_times": {"relaxation_and_ground_state": ["The learned potential PET-MAD, first guess at the structure, which DFT may not use (19 atoms): 17 s on 4 vCPUs (Intel Xeon).", "r²SCAN single point, 4 runs (19 atoms): from 9 s (5×5×5 k-mesh, light settings) to 15 s (5×5×5 k-mesh, spin-polarised, light settings) on 4 vCPUs (AMD EPYC), summing to 50 s.", "r²SCAN single point, 6 runs (spin-polarised): from 10 s (38 atoms, 54 k-points, light settings) to 26 s (19 atoms, 8×8×8 k-mesh) on 16 vCPUs (AMD EPYC), summing to 91 s.", "r²SCAN relaxation (19 atoms, 6×6×6 k-mesh, spin-polarised, 6 steps): 14 s on 16 vCPUs (AMD EPYC).", "r²SCAN single point with band energies, 2 runs (19 atoms, 8×8×8 k-mesh, spin-polarised): 12 s (bands at 4 k-points) and 14 s (bands at 57 k-points) on 16 vCPUs (AMD EPYC).", "Together these used 39 vCPU-minutes."]}}